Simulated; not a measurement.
{"formula": "K3Ba2UTe6", "space_group": "C2/m", "property": "Bader charges", "method": {"name": "r²SCAN+rVV10, with Bader's analysis of the density", "program": "our DFT code", "known_error": "In our tests on over 100 crystals, our DFT code's and VASP's mean charges of an element differed by 0.01 e in the median, and by about 0.3 e at most, in perchlorates, where our DFT code's match a calculation with all the electrons."}, "notes": ["A Bader charge is not an oxidation state: in a salt it's usually smaller, and in an alloy it also counts how the atoms share the space.", "Our own script averages the atoms' charges, and gives any maximum of the density on a bond between two like atoms of a non-metal or metalloid to those atoms.", "The values leave out spin–orbit coupling.", "The remaining notes are on the crystal's structure and ground state.", "A partly filled 5f shell has several states in r²SCAN, and a calculation can end in one that is up to 0.1 eV per atom above the lowest, with another gap and another ranking of the magnetic orders.", "The ground state's moments on uranium are the spins alone, without the orbital moments that spin–orbit coupling brings. The real moments on uranium, and their order, may be quite different, or they may vanish.", "With moments on an open 5f shell, the gap in r²SCAN+rVV10 was typically one to two thirds of HSE06's in our tests, both without spin–orbit coupling, which may narrow them.", "r²SCAN+rVV10 can choose the wrong magnetic order, or give one to a crystal that really has none."], "values": {"mean_charges_e": {"K": 0.8, "Ba": 1.4, "U": 1.81, "Te": -1.17}, "mean_basin_volumes_Å3": {"K": 23.4, "Ba": 29.5, "U": 22.4, "Te": 55.2}}, "structure": {"cell": {"a": 8.375, "b": 14.465, "c": 8.453, "beta": 109.53}, "sites": [["K", "2a", 0, 0, 0], ["K", "4g", 0, 0.3243, 0], ["Ba", "4h", 0, 0.1655, 0.5], ["U", "2d", 0, 0.5, 0.5], ["Te", "4i", 0.2837, 0, 0.7227], ["Te", "8j", 0.2216, 0.3521, 0.7221]], "relaxed_in": "r²SCAN+rVV10", "starting_structure": "a calculated one from the Alexandria database"}, "ground_state": {"method": "r²SCAN+rVV10", "program": "our DFT code", "energy_above_hull_meV_per_atom": 13, "magnetic_order": "antiferromagnetic"}, "run_times": {"this_property": ["Our DFT code, r²SCAN+rVV10 single point with Bader charges (24 atoms, 48 k-points, spin-polarised): 3.6 min on 16 vCPUs (Intel Xeon)."]}}